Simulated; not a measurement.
{"formula": "La2FeRuSi2", "space_group": "P-4m2", "property": "magnetic moments under pressure", "method": {"name": "r²SCAN, from cells of slightly less and more volume with the shape and atoms relaxed, at 0 K", "program": "dft", "known_error": "In our tests of r²SCAN on three strongly magnetic metals, the net moment's fall with pressure was within 12% of the measured one in two of them, but three times too small in YFe₂, and in 29 crystals whose d ln m/d ln V was 1 or more, another meta-GGA found no magnetic order in half, and typically differed by a factor of two in the rest."}, "notes": ["The remaining notes are on the crystal's structure and ground state.", "r²SCAN puts the magnetic metals Cr, Fe and Co too low in energy beside many of their compounds, so one that has been made can seem unstable, most of all where that element is among its competing phases.", "r²SCAN can give a metal moments that are too large, or that the real one lacks, and can choose the wrong order."], "caution": "Some of these results are doubtful; see the notes after them.", "structure": {"cell": {"a": 4.19, "c": 7.124}, "sites": [["La", "2g", 0, 0.5, 0.3116], ["Fe", "1a", 0, 0, 0], ["Ru", "1b", 0.5, 0.5, 0], ["Si", "2g", 0, 0.5, 0.8377]], "relaxed_in": "r²SCAN", "starting_structure": "a calculated one from the Open Quantum Materials Database"}, "values": {"log_moment_slope_with_log_volume": 0.83, "hydrostatic_bulk_modulus_GPa": 57.6}, "ground_state": {"method": "r²SCAN", "program": "dft", "energy_above_hull_meV_per_atom": 75, "magnetic_order": "antiferromagnetic"}, "notes_on_the_results": {"notes": ["With 2% less and more volume (steps of 0.02 in ln V), and the shape and atoms relaxed, in the same magnetic order, the pressure changes by +1.27 and −1.03 GPa, which is a bulk modulus of 57.6 GPa. Each 1% of volume changes a by 0.13% and c by 0.74%.", "The integral of the spin density's size, which is 0.30 μB per atom, changes by −1.96% when squeezed and by +1.36% when stretched, so d ln m/d ln V is 0.83.", "Its elastic constants didn't settle whether the structure is mechanically stable, and these results are for it with its symmetry kept."]}, "run_times": {"this_property": ["r²SCAN relaxation in a fixed cell, 7 runs (12 atoms, 392 k-points, spin-polarised): from 49 s (2 steps) to 85 s (4 steps) on 16 vCPUs (AMD EPYC), summing to 7.1 min."]}}